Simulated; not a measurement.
{"formula": "Ag4Au7Ga", "space_group": "P-1", "property": "orbital make-up of the electronic states", "method": {"name": "r²SCAN, with Löwdin's projections of the states", "program": "our DFT code", "known_error": "In our tests on 61 crystals, our DFT code and VASP agreed within 0.05 eV on a centre and 1 point on a share nine times in ten, but another choice of orbitals often changes a share by 10 to 60% of itself, and typically moves a centre by 0.1 eV, or by 0.3 for an early metal's d and 0.7 for a metal's p."}, "notes": ["Our DFT code projects the states on free atoms' orbitals, made orthogonal by Löwdin's method, and our own script averages over energy, so counts and shares are approximate.", "A shell's centre is the mean energy of the middle 80% of its filled states, over all its element's atoms, and its marks are the means around their 10% and 90% points. Its count includes its share of the bonds, so a formally empty shell has one too.", "Energies are from the Fermi level, and states are counted down to −12 eV, or −17 for Ga 4s and Ga 4p. A shell may have gaps between its marks, so its centre is a mean and needn't be a level. Weight in a distant band can pull a mark far out, and the centre too.", "Densities of states are of both spins, and are converged to about 5%, except beside narrow peaks and in dips. Those at the Fermi level are averaged over about 0.1 eV, so beside a steep edge they take in its tail.", "These states are calculated without spin–orbit coupling, which would split Au 5d."], "caution": "Some of these results are doubtful; see the notes after them.", "values": {"filled_shells": {"Ag 4d": {"electrons_per_atom": 9.9, "centre_eV": -4.48, "lower_mark_eV": -6.0, "upper_mark_eV": -2.9}, "Au 5d": {"electrons_per_atom": 9.7, "centre_eV": -4.41, "lower_mark_eV": -6.2, "upper_mark_eV": -2.6}, "Ga 4s": {"electrons_per_atom": 1.5, "centre_eV": -6.28, "lower_mark_eV": -9.0, "upper_mark_eV": -1.2}, "Ga 4p": {"electrons_per_atom": 2.3, "centre_eV": -3.69, "lower_mark_eV": -6.9, "upper_mark_eV": -0.5}}, "states_at_the_fermi_level_per_eV_per_atom": 0.24, "mean_states_per_eV_per_atom_in_ranges_from_the_fermi_level": {"−1.5 to 0 eV": 0.27, "−0.3 to 0 eV": 0.26, "0 to 0.3 eV": 0.27, "0 to 1.5 eV": 0.27}, "shares_at_the_fermi_level_percent": {"Au 5d": 17, "Ga 4p": 14, "Ag 4d": 5, "Ga 4s": 2, "the rest": 61}, "states_at_the_fermi_level_per_eV_per_atom_of_its_element": {"Ag 4d": 0.04, "Au 5d": 0.072, "Ga 4s": 0.07, "Ga 4p": 0.4}}, "structure": {"cell": {"a": 4.862, "b": 5.097, "c": 9.257, "alpha": 77.38, "beta": 86.98, "gamma": 82.38}, "sites": [["Ag", "2i", 0.1449, 0.0629, 0.6927], ["Ag", "2i", 0.402, 0.6903, 0.2283], ["Au", "1a", 0, 0, 0], ["Au", "2i", 0.2269, 0.6131, 0.5384], ["Au", "2i", 0.3099, 0.1626, 0.3841], ["Au", "2i", 0.4717, 0.2342, 0.0844], ["Ga", "1c", 0, 0.5, 0]], "relaxed_in": "r²SCAN", "starting_structure": "a calculated one from the Alexandria database"}, "ground_state": {"method": "r²SCAN", "program": "our DFT code", "energy_above_hull_meV_per_atom": 73, "magnetic_order": "none"}, "notes_on_the_results": {"notes": ["Within 1.5 eV of the Fermi level the density of states, per eV and atom and averaged over about 0.1 eV, is highest (0.30) at −0.65 eV. Within 1.5 eV of the Fermi level it is lowest (0.24) at the Fermi level.", "The rest of the states lies in shells that aren't named, such as most elements' outer s, or in no orbital, as between the atoms. At the Fermi level it is so large that the named shells are a poor description. Most metals' empty p shells aren't projected on, so their neighbours' counts and shares take in part of that weight."]}, "run_times": {"this_property": ["Our DFT code, r²SCAN single point with density of states (12 atoms, 224 k-points, 1,456-point k-mesh for the density of states): 3.1 min on 16 vCPUs (Intel Xeon)."]}}